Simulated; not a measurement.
{"formula": "Rh2MnIn", "space_group": "P4/mmm", "property": "magnetic ground state among collinear orders", "method": {"name": "r²SCAN", "program": "dft", "known_error": "On metals of V to Ni other than oxides and halides in our tests, it told rightly whether a magnet has a net moment or is an antiferromagnet in 82 of 96, made strong magnets' net moments 14% too large on average, and gave moments to 13 of 22 that have no magnetic order. Its competing phases and elements may have used any of our builds. Put on one zero, their energies agreed within 0.13 meV per atom in nine of ten, but about one magnetic run in fifty ended in another state."}, "notes": ["The moments are spins alone, and a site's is that within a sphere whose radius is about 0.4 of its atom's shortest bond.", "The polarisation is averaged over about 0.1 eV.", "Moments that are too large can reverse the polarisation's sign, as they do in iron.", "In our tests r²SCAN made most magnetic metals' net moments too large, a few by over half. A weak moment can be several times too large, and even a large one may not be real."], "caution": "Some of these results are doubtful; see the notes after them.", "values": {"magnetic_order": "ferromagnetic", "kind_of_order_is_decided_in_this_method": false, "net_moment_μB_per_formula_unit": 4.68, "magnetisation_T": 0.89, "site_moments_μB": {"Rh": 0.37, "Mn": 3.97}, "spin_polarisation_at_fermi_level_percent": 12, "list_of_orders": [{"order": "parallel spins", "energy_meV_per_magnetic_atom": 0}, {"order": "spins opposed in none of the Mn–Mn pairs at 3.13 Å and 1/6 at 6.25 Å", "energy_meV_per_magnetic_atom": 3.0}, {"order": "spins opposed in half of the Mn–Mn pairs at 3.13 Å and all at 6.25 Å", "energy_meV_per_magnetic_atom": 19.7}, {"order": "spins opposed in none of the Mn–Mn pairs at 3.13 Å and 1/3 at 6.25 Å", "energy_meV_per_magnetic_atom": 24}, {"order": "spins opposed in all of the Mn–Mn pairs at 3.13 Å and 1/3 at 6.25 Å", "energy_meV_per_magnetic_atom": 77}]}, "structure": {"cell": {"a": 3.129, "c": 6.233}, "sites": [["Rh", "2g", 0, 0, 0.2388], ["Mn", "1c", 0.5, 0.5, 0], ["In", "1d", 0.5, 0.5, 0.5]], "relaxed_in": "r²SCAN", "starting_structure": "a calculated one from the Open Quantum Materials Database"}, "ground_state": {"method": "r²SCAN", "program": "dft", "energy_above_hull_meV_per_atom": 27}, "notes_on_the_results": {"notes": ["By their coarse meshes of k-points, the list's energies can be several meV off.", "The crystal lies 27 meV per atom above another structure of this formula, one from the Materials Project in space group Fm-3m.", "The magnetic order is undecided, since the lowest states are too close to rank with confidence. One of them has opposed spins and no net moment, and the values are for another.", "This is the lowest state found from nine collinear starts. The list's distances and energies, per Mn, are from rougher runs with fewer k-points, on the structure relaxed from parallel spins. With the two compared states relaxed and with the full k-points, the best other state lies 1.6 meV per Mn higher. The best other state turns over less often than the simplest orders do, as with two layers up and two down, or unevenly, as with one spin in four. Against parallel spins, the lowest of the simplest lies at +20 meV per Mn with the full k-points. The list leaves out further states, from +60 up."]}}